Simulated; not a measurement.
{"formula": "TlCuMnTeSe2", "space_group": "P2_1/m", "property": "electric field gradients and quadrupole couplings", "method": {"name": "r²SCAN", "program": "dft", "known_error": "In our tests on 74 crystals, none a known magnet or with a U, 83 quadrupole couplings lay typically 10% from the measured ones, but small ones can be far off, and in four salts with nearly degenerate d orbitals Fe's Mössbauer splittings were mostly 1.6 to 3 times too large."}, "notes": ["The gradients are for atoms at rest. Vzz is the tensor's principal value of largest size. A coupling is the size of eQVzz/h, for the isotope's tabulated quadrupole moment Q (Stone, IAEA, INDC(NDS)-0833, 2021). A site's number counts its element's sites in the structure's order.", "Spin–orbit coupling is left out, which can move the gradients at and beside Tl and Te. In our tests it moved some heavy elements' by next to nothing, and Bi's in Bi₂Se₃ by over half.", "We haven't compared a gradient at Tl with measurement, so the known error doesn't cover it.", "The gradients are those of the magnetic state, whose order, uneven filling of the orbitals or slight distortion can give a site a gradient or an asymmetry that the structure's symmetry forbids. Where it makes a site's atoms differ, the largest is given. An NQR line leaves out the hyperfine field of that order, which would split it.", "The remaining notes are on the crystal's structure and ground state.", "Without a U, r²SCAN can turn an insulating sulfide or selenide with moments into a metal, as r²SCAN did GaV₄S₈ in our tests, though most such metals had no gap in HSE06 either.", "r²SCAN can give a metal moments that are too large, or that the real one lacks, and can choose the wrong order."], "caution": "Some of these results are doubtful; see the notes after them.", "structure": {"cell": {"a": 8.336, "b": 3.895, "c": 9.591, "beta": 111.52}, "sites": [["Tl", "2e", 0.2276, 0.25, 0.2087], ["Cu", "2e", 0.4257, 0.25, 0.9109], ["Mn", "2e", 0.8234, 0.25, 0.35], ["Te", "2e", 0.4026, 0.25, 0.6311], ["Se", "2e", 0.7377, 0.25, 0.0683], ["Se", "2e", 0.9662, 0.25, 0.6327]], "relaxed_in": "r²SCAN", "starting_structure": "a calculated one from the Open Quantum Materials Database"}, "values": {"sites": {"Tl": {"Vzz_1e21_V_per_m2": 5.58, "asymmetry": 0.38}, "Cu": {"Vzz_1e21_V_per_m2": 1.06, "asymmetry": 0.48, "Vzz_axis": "at 55° to its shortest bond (to Se)", "isotope": "63Cu", "quadrupole_coupling_size_MHz": 5.66, "highest_NQR_line_MHz": 2.94}, "Mn": {"Vzz_1e21_V_per_m2": -0.82, "asymmetry": 0.83, "isotope": "55Mn", "quadrupole_coupling_size_MHz": 6.51, "highest_NQR_line_MHz": 1.77}, "Te": {"Vzz_1e21_V_per_m2": -16.6, "asymmetry": 0.33}, "Se1": {"Vzz_1e21_V_per_m2": -3.5, "asymmetry": 0.85}, "Se2": {"Vzz_1e21_V_per_m2": 4.56, "asymmetry": 0.9}}}, "ground_state": {"method": "r²SCAN", "program": "dft", "energy_above_hull_meV_per_atom": 52, "magnetic_order": "ferromagnetic"}, "notes_on_the_results": {"notes": ["By Löwdin's projections, Cu's d orbitals hold 9.74 electrons, and dxy + dx²−y² − (dxz + dyz)/2 − dz² is +0.03, with z along the axis of Vzz. These counts move charge from anions to cations, so they compare only between sites with like neighbours, and to about 0.03 electron. A positive imbalance makes Vzz more positive, but uneven p orbitals, which aren't counted, often outweigh it.", "At Tl, Mn, Te, Se1 and Se2, a coarser mesh of k-points may change the gradient by up to a quarter, or by 0.04 × 10²¹ V/m² where it is small.", "Where the asymmetry is near 1, Vzz's sign and axis say little."]}, "run_times": {"this_property": ["r²SCAN single point with electric field gradients, 2 runs (12 atoms, spin-polarised): 1.9 min (320 k-points) and 3.5 min (640 k-points) on 16 vCPUs (Intel Xeon).", "r²SCAN single point (12 atoms, 336 k-points, spin-polarised): 2.2 min on 16 vCPUs (Intel Xeon).", "Together these used 2.0 vCPU-hours."]}}